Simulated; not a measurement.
{"formula": "TiCo4Ir", "space_group": "F-43m", "property": "magnetic moments under pressure", "method": {"name": "r²SCAN, from cells of slightly less and more volume with the shape and atoms relaxed, at 0 K", "program": "dft", "known_error": "In our tests of r²SCAN on three strongly magnetic metals, the net moment's fall with pressure was within 12% of the measured one in two of them, but three times too small in YFe₂, and in 29 crystals whose d ln m/d ln V was 1 or more, another meta-GGA found no magnetic order in half, and typically differed by a factor of two in the rest."}, "notes": ["The values leave out spin–orbit coupling.", "The remaining notes are on the crystal's structure and ground state.", "r²SCAN puts the magnetic metals Cr, Fe and Co too low in energy beside many of their compounds, so one that has been made can seem unstable, most of all where that element is among its competing phases.", "r²SCAN can give a metal moments that are too large, or that the real one lacks, and can choose the wrong order."], "structure": {"cell": {"a": 6.624}, "sites": [["Ti", "4a", 0, 0, 0], ["Co", "16e", 0.6251, 0.6251, 0.6251], ["Ir", "4c", 0.25, 0.25, 0.25]], "relaxed_in": "r²SCAN", "starting_structure": "a calculated one from the Alexandria database"}, "values": {"log_moment_slope_with_log_volume": 0.84, "hydrostatic_bulk_modulus_GPa": 226}, "ground_state": {"method": "r²SCAN", "program": "dft", "energy_above_hull_meV_per_atom": 73, "magnetic_order": "ferrimagnetic"}, "notes_on_the_results": {"notes": ["With 2% less and more volume (steps of 0.02 in ln V), and the shape and atoms relaxed, in the same magnetic order, the pressure changes by +4.73 and −4.32 GPa, which is a bulk modulus of 226 GPa.", "The integral of the spin density's size, which is 1.61 μB per atom, changes by −1.70% when squeezed and by +1.65% when stretched, so d ln m/d ln V is 0.84. The net moment changes by −0.071 and +0.059 μB per formula unit."]}, "run_times": {"this_property": ["r²SCAN relaxation in a fixed cell, 3 runs (6 atoms, 11×11×11 k-mesh, spin-polarised): from 11 s (1 step) to 17 s (3 steps) on 16 vCPUs (Intel Xeon), summing to 43 s."]}}